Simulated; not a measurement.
{"formula": "Ca2Pt5Si2", "space_group": "P4/mmm", "property": "electric field gradients and quadrupole couplings", "method": {"name": "r²SCAN", "program": "dft", "known_error": "These runs use's own PAW data, which differ from the ground state's."}, "notes": ["The gradients are for atoms at rest. Vzz is the tensor's principal value of largest size. A coupling is the size of eQVzz/h, for the isotope's tabulated quadrupole moment Q (Stone, IAEA, INDC(NDS)-0833, 2021). A site's number counts its element's sites in the structure's order.", "Spin–orbit coupling is left out, which can move the gradients at and beside Pt. In our tests it moved some heavy elements' by next to nothing, and Bi's in Bi₂Se₃ by over half."], "caution": "Some of these results are doubtful; see the notes after them.", "values": {"sites": {"Ca1": {"Vzz_1e21_V_per_m2": 0.27, "asymmetry": 0.0, "isotope": "43Ca", "quadrupole_coupling_size_MHz": 0.264, "highest_NQR_line_MHz": 0.057}, "Ca2": {"Vzz_1e21_V_per_m2": -2.74, "asymmetry": 0.0, "isotope": "43Ca", "quadrupole_coupling_size_MHz": 2.71, "highest_NQR_line_MHz": 0.58}, "Pt1": {"Vzz_1e21_V_per_m2": -11.7, "asymmetry": 0.0, "Vzz_axis": "along c"}, "Pt2": {"Vzz_1e21_V_per_m2": -6.53, "asymmetry": 0.55, "Vzz_axis": "at right angles to c"}, "Si": {"Vzz_1e21_V_per_m2": 0.76, "asymmetry": 0.0}}}, "structure": {"cell": {"a": 4.129, "c": 9.022}, "sites": [["Ca", "1a", 0, 0, 0], ["Ca", "1b", 0, 0, 0.5], ["Pt", "1c", 0.5, 0.5, 0], ["Pt", "4i", 0, 0.5, 0.2349], ["Si", "2h", 0.5, 0.5, 0.3644]], "relaxed_in": "r²SCAN", "starting_structure": "a calculated one from the Alexandria database"}, "ground_state": {"method": "r²SCAN", "program": "dft", "energy_above_hull_meV_per_atom": 77, "magnetic_order": "none"}, "notes_on_the_results": {"notes": ["By Löwdin's projections in the DFT code, Pt1's d orbitals hold 9.14 electrons, and dxy + dx²−y² − (dxz + dyz)/2 − dz² is +0.05, with z along the axis of Vzz; Pt2's d orbitals hold 9.01 electrons, and dxy + dx²−y² − (dxz + dyz)/2 − dz² is +0.16, with z along the axis of Vzz. These counts move charge from anions to cations, so they compare only between sites with like neighbours, and to about 0.03 electron. A positive imbalance makes Vzz more positive, but uneven p orbitals, which aren't counted, often outweigh it.", "The gradient at Pt1 and Pt2 is what is left of large parts that cancel.", "At Ca1, Ca2 and Si, a coarser mesh of k-points may change the gradient by up to a quarter, or by 0.04 × 10²¹ V/m² where it is small.", "We haven't compared a gradient at Pt1 and Pt2 with measurement, so the known error doesn't cover it."]}, "run_times": {"this_property": ["r²SCAN single point with electric field gradients (9 atoms, 2,700 k-points): 3.2 min on 4 vCPUs (Intel Xeon).", "r²SCAN single point with electric field gradients on a coarser k-mesh as a check (9 atoms, 1,210 k-points): 69 s on 4 vCPUs (Intel Xeon).", "r²SCAN single point (9 atoms, 576 k-points): 17 s on 4 vCPUs (AMD EPYC).", "Together these used 19 vCPU-minutes."]}}